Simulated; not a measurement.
{"formula": "HoErCBr2", "space_group": "P3m1", "property": "band gap", "method": {"name": "HSE06, without phonons or spin–orbit coupling", "program": "our DFT code", "known_error": "In our tests on six semiconductors with 4f electrons in the core, HSE06's gap was narrower than the measured one, mostly an edge of absorption, by 0.35 eV on average and by up to 0.6."}, "notes": ["Real 4f levels can lie within the gap, and absorb light below it.", "The remaining notes are on the crystal's structure and ground state.", "Ho and Er are calculated as trivalent, with their 4f electrons held in the core, so those moments and levels are left out. Their PAW files are pslibrary's, regenerated with an added f projector that was set by agreement with VASP."], "structure": {"cell": {"a": 3.704, "c": 9.667}, "sites": [["Ho", "1a", 0, 0, 0], ["Er", "1b", "1/3", "2/3", 0.2713], ["C", "1c", "2/3", "1/3", 0.1363], ["Br", "1a", 0, 0, 0.4677], ["Br", "1b", "1/3", "2/3", 0.8018]], "relaxed_in": "r²SCAN+rVV10", "starting_structure": "a calculated one from the Open Quantum Materials Database"}, "values": {"band_gap_eV": 1.51, "gap_type": "indirect", "valence_top_at": "Γ", "conduction_bottom_at": "M", "least_direct_gap_eV": 1.63, "least_direct_gap_at": "M"}, "ground_state": {"method": "r²SCAN+rVV10", "program": "our DFT code", "energy_above_hull_meV_per_atom": 0, "band_gap_eV": 1.08, "magnetic_order_without_4f_moments": "none"}, "run_times": {"this_property": ["Our DFT code, HSE06 single point with band energies (5 atoms, 144 k-points, bands at 4 k-points): 72 s on 16 vCPUs (Intel Xeon)."]}}